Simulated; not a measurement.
{"formula": "TaO", "space_group": "Pm-3m", "property": "Raman spectrum", "method": {"name": "harmonic modes at Γ, from force constants by perturbation theory in r²SCAN", "program": "The DFT code, with our own scripts for the modes and their symmetries", "known_error": "In our tests on 8 metals, half of 23 measured Raman lines were met within 2.1%, but three were 13 to 15% off."}, "notes": ["The k-points can move a metal's low modes far: in our tests a denser mesh raised one by half in one metal, and made a large imaginary one real in another.", "The values leave out spin–orbit coupling."], "values": {"lines_allowed_by_symmetry": 0, "strongest_line_cm-1": null, "strongest_line_percent_of_area": null, "strongest_line_efficiency_1e-9_per_cm_per_sr": 0, "total_efficiency_1e-9_per_cm_per_sr": 0, "lines": [], "optical_modes_by_where_symmetry_allows_them": {"infrared": "3T1u", "neither Raman nor infrared": "2T2u"}}, "structure": {"cell": {"a": 4.208}, "sites": [["Ta", "3c", 0, 0.5, 0.5], ["O", "3d", 0.5, 0, 0]], "relaxed_in": "r²SCAN", "starting_structure": "a calculated one from the Alexandria database"}, "ground_state": {"method": "r²SCAN", "program": "dft", "energy_above_hull_meV_per_atom": 23, "magnetic_order": "none"}, "notes_on_the_results": {"notes": ["There is no first-order Raman line. Weaker scattering by pairs of phonons isn't calculated.", "A separate calculation of its harmonic spectrum, by frozen waves, found no imaginary mode at its own wavevectors."]}, "run_times": {"this_property": ["r²SCAN DFPT Γ-point phonons with their ground state (6 atoms, 1,372 k-points): 73 s on 16 vCPUs (Intel Xeon)."]}}